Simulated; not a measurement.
{"formula": "LaAgAsF", "space_group": "P4/nmm", "property": "spin–orbit splittings at the band edges", "method": {"name": "r²SCAN with spin–orbit coupling", "program": "dft", "known_error": "In our tests on 11 semiconductors with no atom heavier than tellurium, r²SCAN's split-off energies were typically 5% under the measured ones (in Carrier and Wei, arXiv:cond-mat/0403409), while its gaps are usually too narrow, and its spin splittings have had only one test against measurement (Sakano et al., arXiv:1205.3005)."}, "notes": ["The bands, and so the gap, were made self-consistent with spin–orbit coupling, with no atom moved.", "The crystal has an inversion, which with time reversal keeps every level twofold, so no band's spins are split.", "The remaining notes are on the crystal's structure and ground state.", "r²SCAN puts Cu's and Ag's filled d levels too high, so such a compound's gap is typically 0.6 to 1.1 eV too narrow, and can close."], "caution": "Some of these results are doubtful; see the notes after them.", "values": {"r²SCAN_gap_without_the_coupling_eV": 0.28, "r²SCAN_gap_with_the_coupling_eV": 0.21, "valence_top_at": "Γ", "conduction_bottom_at": "Z", "valence_spin_splitting_meV": 0, "valence_spin_splitting_coefficient_α_eV_Å": 0, "conduction_spin_splitting_meV": 0, "conduction_spin_splitting_coefficient_α_eV_Å": 0}, "structure": {"origin_choice": 2, "cell": {"a": 4.114, "c": 9.073}, "sites": [["La", "2c", 0.25, 0.25, 0.3253], ["Ag", "2a", 0.75, 0.25, 0], ["As", "2c", 0.25, 0.25, 0.7982], ["F", "2b", 0.75, 0.25, 0.5]], "relaxed_in": "r²SCAN", "starting_structure": "a calculated one from the Alexandria database"}, "ground_state": {"method": "r²SCAN", "program": "dft", "energy_above_hull_meV_per_atom": 15, "magnetic_order": "none"}, "notes_on_the_results": {"notes": ["In so narrow a gap the coupling may have inverted the bands, which this calculation doesn't check.", "Without the coupling, neither edge is a threefold level that lies clear of the other bands, so no split-off energy is given."]}, "run_times": {"this_property": ["r²SCAN+SOC single point with band energies (8 atoms, 100 k-points, with a search for the band edges over many further k-points): 10 s on 16 vCPUs (AMD EPYC)."]}}